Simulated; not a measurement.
{"formula": "Ca2FeRh2", "space_group": "Immm", "property": "magnetic moments under pressure", "method": {"name": "r²SCAN, from cells of slightly less and more volume with the shape and atoms relaxed, at 0 K", "program": "dft", "known_error": "In our tests of r²SCAN on three strongly magnetic metals, the net moment's fall with pressure was within 12% of the measured one in two of them, but three times too small in YFe₂, and in 29 crystals whose d ln m/d ln V was 1 or more, another meta-GGA found no magnetic order in half, and typically differed by a factor of two in the rest."}, "notes": ["The remaining notes are on the crystal's structure and ground state.", "r²SCAN puts the magnetic metals Cr, Fe and Co too low in energy beside many of their compounds, so one that has been made can seem unstable, most of all where that element is among its competing phases.", "A non-collinear magnetic order, of which none was calculated, may be lower.", "r²SCAN can give a metal moments that are too large, or that the real one lacks, and can choose the wrong order."], "values": {"log_moment_slope_with_log_volume": 0.37, "hydrostatic_bulk_modulus_GPa": 82.9}, "structure": {"cell": {"a": 3.983, "b": 5.611, "c": 8.927}, "sites": [["Ca", "4i", 0, 0, 0.2932], ["Fe", "2b", 0, 0.5, 0.5], ["Rh", "4g", 0, 0.2633, 0]], "relaxed_in": "r²SCAN", "starting_structure": "a calculated one from the Alexandria database"}, "ground_state": {"method": "r²SCAN", "program": "dft", "energy_above_hull_meV_per_atom": 19, "magnetic_order": "antiferromagnetic"}, "notes_on_the_results": {"notes": ["With 2% less and more volume (steps of 0.02 in ln V), and the shape and atoms relaxed, in the same magnetic order, the pressure changes by +1.73 and −1.59 GPa, which is a bulk modulus of 82.9 GPa. Each 1% of volume changes a by 0.33%, b by 0.20% and c by 0.47%.", "The integral of the spin density's size, which is 0.79 μB per atom, changes by −0.75% when squeezed and by +0.73% when stretched, so d ln m/d ln V is 0.37."]}, "run_times": {"this_property": ["r²SCAN relaxation in a fixed cell, 7 runs (10 atoms, 480 k-points, spin-polarised): from 27 s (2 steps) to 97 s (3 steps) on 16 vCPUs (Intel Xeon), summing to 6.4 min."]}}